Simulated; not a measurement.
{"formula": "CeGdO2Te", "space_group": "I4mm", "property": "refractive index and optical absorption", "method": {"name": "r²SCAN by independent particles, moved to HSE06's gap, without excitons, local fields, phonons or spin–orbit coupling", "program": "dft", "known_error": "We have no test on magnets, and in our tests on 54 other crystals with direct gaps over 1.2 eV, it missed the refractive index measured below the gap by 3% on average."}, "notes": ["Spin–orbit coupling, which is left out, splits a partly filled f shell, and may change the gap and this spectrum markedly.", "The onsets share the error of HSE06's gap. We have no test on such magnets, and in our tests on 44 magnetic insulators of 3d metals HSE06 missed the measured gap by 0.7 eV on average.", "The remaining notes are on the crystal's structure and ground state.", "r²SCAN leaves the 4f electron of trivalent Ce at the Fermi level, which can make an insulator a metal. A partly filled 4f shell has several states in r²SCAN, and a calculation can end in one that is up to 0.1 eV per atom above the lowest.", "Beside the open 4f shell of trivalent Ce, Eu or Yb, the gap in r²SCAN usually opens at the 4f levels, and was 4 to 8 times too narrow in our tests on five oxides.", "r²SCAN can choose the wrong magnetic order, or give one to a crystal that really has none."], "caution": "Some of these results are doubtful; see the notes after them.", "structure": {"cell": {"a": 4.019, "c": 12.793}, "sites": [["Ce", "2a", 0, 0, 0], ["Gd", "2a", 0, 0, 0.3196], ["O", "4b", 0, 0.5, 0.4055], ["Te", "2a", 0, 0, 0.6617]], "relaxed_in": "r²SCAN", "starting_structure": "a calculated one from the Open Quantum Materials Database"}, "values": {"refractive_index_at_long_wavelengths": 2.38, "electronic_permittivity": 5.65, "refractive_index_at_589_nm": 2.5, "refractive_index_at_589_nm_by_polarisation": {"across c": 2.54, "along c": 2.44}, "birefringence_at_long_wavelengths": 0.113, "birefringence_at_589_nm": 0.101, "abbe_number": null, "onset_of_direct_absorption_at_1_per_μm_eV": 2.5, "onset_above_band_gap_eV": 0.09, "onset_of_direct_absorption_at_10_per_μm_eV": 3.92, "direct_absorption_at_589_nm_per_μm": 0, "efficiency_of_an_ideal_solar_cell_0.5_μm_thick_by_direct_absorption_percent": 11.5}, "ground_state": {"method": "r²SCAN", "program": "dft", "energy_above_hull_meV_per_atom": 7, "magnetic_order": "antiferromagnetic"}, "notes_on_the_results": {"notes": ["Every transition is moved up by 1.72 eV, which makes the least direct gap 2.45 eV, as in HSE06. The band gap in HSE06 is 2.40 eV, and without phonons nothing is absorbed between the two.", "The transition across r²SCAN's least direct gap is forbidden or nearly so: its Kane energy 2|p|²/m is under 0.01 eV. The first transition at that point whose mean Kane energy is 1 eV or more lies 3.00 eV higher.", "Some polarisation reaches 1 per μm at 2.46 eV, and at 2.63 eV all of them do, a spread of 0.18 eV. By axis, it is first reached at 2.56 eV across c and 2.46 eV along c. In between, the strongest absorption falls back to 1.7 per μm, at 2.56 eV.", "Up to 9 eV, the mean ε₂, smoothed by 0.1 eV, has peaks of 0.88 at 2.7 eV, 0.69 at 3.1 eV and 8.7 at 7.8 eV.", "The mean index rises by 0.1888 from 656 to 486 nm, for an Abbe number of 8.0, which doesn't count, since the crystal absorbs at or near those wavelengths.", "Sunlight (AM1.5G) offers 7.5 mA/cm² above the band gap of 2.40 eV, of which a film 500 nm thick on a mirror, with no reflection at its front, absorbs 6.0. With only the radiative loss of a perfect absorber with that gap, a film's efficiency would be 11.5%. That is as uncertain as the absorption near the edge.", "The shift exceeds the gap that it corrects, so the strength of the absorption near the edge is uncertain. Where that absorption is strong, the index is uncertain too, even at long wavelengths. In a magnet one shift for all transitions is crude, and those within an ion's own shell, which colour many such crystals, are missing. Its magnetic order, with its orbitals, has less symmetry than the given structure, and so adds to any difference between polarisations. Domains, or warmth, would average that part out. If p, d or f levels of Te form a band edge, spin–orbit coupling mixes them, which can brighten a weak or forbidden transition, though not one that parity forbids, and can shrink the spread between polarisations. r²SCAN misplaces the f levels of Ce and Gd, so the transitions from or to them are unreliable.", "The order of its spins splits polarisations that the given structure makes alike, so the spread of the onsets is unsure, and the birefringence may owe something to that order.", "The remaining notes are on the crystal's structure and ground state.", "In its magnetic order, a distortion strains the crystal by up to 0.3% and shifts atoms by up to 0.03 Å, which is averaged out in the structure that is given."]}, "run_times": {"this_property": ["HSE06 single point with band energies, with its SCF unconverged, 2 runs (10 atoms, 36 k-points, spin-polarised): 22 s (bands at 1 k-point) and 23 s (bands at 5 k-points) on 16 vCPUs (AMD EPYC).", "HSE06 single point with band energies, 2 runs (10 atoms, 36 k-points, spin-polarised): 6.4 min (bands at 1 k-point) and 13 min (bands at 5 k-points) on 16 vCPUs.", "r²SCAN single point with independent-particle optics, 2 runs (10 atoms, 200 k-points, spin-polarised): 37 s (1 k-point for the optics, 63 empty bands) and 7.5 min (88 empty bands, k·p interpolation between the k-points) on 16 vCPUs (AMD EPYC).", "Together these used 7.6 vCPU-hours."]}}